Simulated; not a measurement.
{"property": "capture of carriers at a defect's level", "host": "β-Ga₂O₃", "formula": "Ga2O3", "space_group": "C2/m", "defect": "Ge on a site of Ga next to a vacancy of O", "symbol": "Ge_Ga–v_O", "level": "(+3/+2)", "lies_on": "site 1 of Ga's 2 kinds (4 O at a mean 1.84 Å in the crystal) and site 1 of O's 3 kinds (3 Ga at a mean 1.91 Å in the crystal)", "method": "Every value is calculated by DFT, and not measured, in our plane-wave PAW DFT code. Each is under its method's name: the screened hybrid HSE06; DD-r²SCAN, which is r²SCAN with a share of 1/ε∞ = 0.265 of unscreened exact exchange; the middle-range hybrid HISS; or plain r²SCAN, whose gap is too narrow. The cell has 170 sites, on r²SCAN's lattice, with one mean-value k-point and smooth cutoffs centred on 510 eV (HSE06 and HISS) and 540 eV (DD-r²SCAN and r²SCAN). Each charge's start came from a search of many sites, shapes and spins in r²SCAN and HSE06, on an earlier build. HSE06 relaxed those starts. To find two states that a downhill path joins, one charge's structure is then given the other charge and relaxed. Each method relaxed both states at those spins, and followed each along the line through the minima, with closed shells kept unpolarised. Lower electronic states were searched for at both minima's structures, and not at the other points. The points take a looser SCF tolerance than the default, which moved a test's energy by under 0.2 meV. Where the carrier leaves its orbital on the defect, the difference of the two curves is extended as a straight line. Levels have Kumagai and Oba's correction (Phys. Rev. B 89, 195205), and count from that method's own band edges. The ions beyond the cell are added, as a second vibration that a point charge displaces, to the relaxation energies, Huang–Rhys factors, light, barriers and cross-sections. Cross-sections follow Alkauskas, Yan and Van de Walle (Phys. Rev. B 90, 075202), on each method's anharmonic curves. All take HSE06's electron–phonon coupling with the bands within 26 meV of the edge, uncorrected for the cell's charge, and a point charge's Sommerfeld factor at HSE06's harmonic mean mass. That analysis is by our own code. There is no spin–orbit coupling, dispersion term, vibrational entropy or narrowing of the gap by vibrations.", "lab_check": {"result": "This kind missed most of the marks that were set before it was compared with measurements. Only its levels passed. The figures are HSE06's, mostly for Si, Ge and GaN, and no gate oxide or silicon nitride was checked.", "levels": "Passed in HSE06 and DD-r²SCAN, and missed in the other two. 55 of 57 were found, and missed by 0.13 eV on average (10% of the gap), and by up to 0.67. DD-r²SCAN's missed by 0.13, HISS's by 0.18 and r²SCAN's by 0.28. Differences within a host missed by 0.14 eV, which is 90% of their mean size, though those over 0.2 eV had the right sign in 93% of pairs. The only three in oxides (Ga₂O₃ and ZnO) were all about 0.4 eV too shallow (34 to 71% of their depth). HSE06's gaps of GaN and AlN are 8% too narrow, and the other hybrids' 5 to 16% too wide. Oxides' gaps may be further off.", "relaxation_energies": "Missed. 20 were too large by 0.17 eV on average (53% of the measured mean), as an offset and not a factor, and the other hybrids' were larger still. In GaN about 0.07 eV of that comes from how the measured ones are defined. Changes within a host were good to 28%, and those over 0.1 eV had the right sign in 96% of pairs. Ten phonon energies were 37% too low, largely as they leave out the ions beyond the cell.", "light": "Missed. All 16 energies were too low, by 0.45 eV on average (17%; DD-r²SCAN's missed by 12% and HISS's by 11%) and by up to 1.3 in ZnO, though changes over 0.2 eV within a host all had the right sign. Ten widths in GaN were within 11% on average, but their order was unreliable.", "cross_sections": "Missed badly. 30 of 44 got a value. The 16 that release under three times their relaxation energy were off by a median factor of 10, and by up to 10⁵. The other 14 were off by a median factor of about 6,000, and by up to 10¹⁰ or more, nearly all too low, as were all 7 at attractive centres.", "barriers": "Missed. The cross-sections' own had a value for only 11, which missed by 0.02 eV on average, or as much as their size. Of the 16 classical barriers on the curves, 8 were under 0.1 eV, and the rest were 0.12 to 2.3 eV. So a high barrier or a small cross-section here doesn't show that the real capture is slow."}, "known_error": "A random sample, of 69 levels of 25 defects, was repeated in HSE06 in a cell about twice as large, at one k-point. In gaps over 2 eV the levels moved by 0.3% of the gap on average, the relaxation energies by 1.5% of their mean and the barriers by 5% of theirs. In narrower gaps those were 1.3%, 7% and 27%, the last mostly in a few cases. Cross-sections typically moved under twofold, but at worst by over 10⁵ (in Ge). By the later, fuller set of those repeats, about one in nine distances between the minima, and one in seven Huang–Rhys factors, moved by 10% or more. Searching 26 crossings in all coordinates changed their barriers by about 20% of their mean, and lowered 5 by over 0.1 eV. In a small cell, VASP's HSE06 repeated 172 sums of the two relaxation energies to 0.3% of their mean in the wider gaps, and to 0.5% in the narrower. In one more it ended in another electronic state, and was 55% higher. A barrier that rests on an extended curve is rough. Searching 61 defects again, with three times the random moves, found a lower state at 7 of their 183 stable charges (4%).", "definitions": "Q is the mass-weighted distance along the straight line from the higher charge's minimum (x = 0) to the lower's (x = 1). A charge's relaxation energy is its energy at the other's structure above its own minimum. Its phonon energy is from the cell's curvature along Q about that minimum, and its Huang–Rhys factor counts the phonons in its relaxation. A barrier on the curves is the least classical energy at which the two states meet, with the carrier at its band's edge. Tunnelling or a crossing off the line can make a real activation energy far lower, and a repulsive centre's field adds to it. Marcus's is (released − λ)²/4λ, for the mean relaxation energy λ, where the two are within twofold. A capture is inverted if it releases more than the final charge's relaxation energy. Light's energies are vertical ones, between the level and that band's edge. They're given where they lie in the gap and both charges keep the carrier on the defect, and don't show that it glows. A width is at half height, for a Gaussian. It takes one vibration along the line for all those in the cell, and so is narrower than they would give wherever soft and stiff ones both take part. A cross-section is for direct capture by many phonons alone, into one final structure, and is the coefficient over √(3kT/m), with the density-of-states mass. It leaves out capture through excited or hydrogen-like states, other vibrations, Auger capture and light, so a real one can be far larger. The carrier is taken to be in its band, though many oxides trap holes by themselves. A host's atom between the sites, with an empty site beside it, has sometimes just swung aside by about 1 Å, with its bonds whole. A small v is a vacancy.", "notes_with_values_in_HSE06_unless_they_name_another_method": ["In this host HSE06 traps a hole with no defect, about 0.24 eV from its band's edge. So a defect binds one only by as much as its level is deeper than that.", "Some of these results are doubtful; see the notes after them."], "band_gap_eV": {"HSE06": 4.21, "DD-r²SCAN": 5.54, "HISS": 5.39, "r²SCAN": 3.02}, "level_above_valence_band_eV": {"HSE06": 2.42, "DD-r²SCAN": 3.03, "HISS": 3.08, "r²SCAN": 1.35}, "distance_between_the_minima_u½Å": {"HSE06": 10.59, "DD-r²SCAN": 10.24, "HISS": 10.16, "r²SCAN": 10.81}, "longest_move_of_an_atom_Å": {"HSE06": 1.12, "DD-r²SCAN": 1.08, "HISS": 1.06, "r²SCAN": 1.16}, "part_of_each_relaxation_energy_from_ions_beyond_the_cell_eV": 0.3, "states": [{"charge": 3, "net_spin_μB": 0, "structure_in_HSE06": "One Ge lies between the sites, with 4 O at 1.75 to 1.90 Å. A 4-fold site of Ga is empty, 1.14 Å from the Ge. A 3-fold site of O is empty, 2.96 Å from the Ge. The two empty sites are 1.83 Å apart. Of the host's other atoms, these have drawn apart: Ga–O from 2.01 to 2.74 Å.", "relaxation_energy_eV": {"HSE06": 2.61, "DD-r²SCAN": 2.71, "HISS": 2.83, "r²SCAN": 2.15}, "phonon_energy_meV": {"HSE06": 39, "DD-r²SCAN": 42, "HISS": 44, "r²SCAN": 36}, "Huang_Rhys_factor": {"HSE06": 62.0, "DD-r²SCAN": 61.0, "HISS": 62.0, "r²SCAN": 54.0}}, {"charge": 2, "net_spin_μB": 1, "structure_in_HSE06": "One Ge lies on a 4-fold site of Ga, with 3 O at 1.77 to 1.78 Å. A 3-fold site of O is empty, 1.86 Å from the Ge.", "relaxation_is_a_rough_one_from_an_extended_curve_in": "HSE06, DD-r²SCAN, HISS and r²SCAN", "relaxation_energy_eV": {"HSE06": 3.53, "DD-r²SCAN": 3.63, "HISS": 3.75, "r²SCAN": 3.38}, "phonon_energy_meV": {"HSE06": 29, "DD-r²SCAN": 30, "HISS": 31, "r²SCAN": 28}, "Huang_Rhys_factor": {"HSE06": 120.0, "DD-r²SCAN": 110.0, "HISS": 120.0, "r²SCAN": 110.0}}], "electron_capture": {"reaction": "Ge_Ga–v_O(+3) + e⁻ → Ge_Ga–v_O(+2)", "centre": "attractive", "energy_released_eV": {"HSE06": 1.79, "DD-r²SCAN": 2.52, "HISS": 2.31, "r²SCAN": 1.67}, "barrier_rests_on_an_extended_curve_in": "HSE06, DD-r²SCAN, HISS and r²SCAN", "barrier_on_the_curves_eV": {"DD-r²SCAN": "0.4 to 0.5, by where the extension begins"}, "Marcus's_barrier_eV": {"HSE06": 0.13, "DD-r²SCAN": 0.03, "HISS": 0.07, "r²SCAN": 0.11}, "absorbed_light_that_frees_the_carrier_eV": {"DD-r²SCAN": 5.23, "HISS": 5.14}, "doubts_on_the_cross_section": "An attractive centre often captures much faster through its hydrogen-like states.", "direct_multiphonon_cross_section_at_300_K_cm²": {"HSE06": 2.7e-23, "HISS": 5.2e-20, "r²SCAN": 1.6e-23}, "its_range_among_the_hybrids_in_decades": 3.3, "in_HSE06": {"coupling_eV_per_u½Å": 0.072, "coupling_taken_at": "Ge_Ga–v_O(+2)", "Sommerfeld_factor_at_300_K": 23.0, "coefficient_at_300_K_cm³_per_s": 6.1e-16, "cross_section_cm²": {"150 K": "under 1e-24", "450 K": 9.7e-20}, "its_activation_energy_near_300_K_eV": 0.63}}, "hole_capture": {"reaction": "Ge_Ga–v_O(+2) + h⁺ → Ge_Ga–v_O(+3)", "centre": "repulsive", "energy_released_eV": {"HSE06": 2.42, "DD-r²SCAN": 3.03, "HISS": 3.08, "r²SCAN": 1.35}, "barrier_on_the_curves_eV": {"HSE06": 0.01, "DD-r²SCAN": 0.03, "HISS": 0.02}, "Marcus's_barrier_eV": {"HSE06": 0.03, "DD-r²SCAN": 0.0, "HISS": 0.0, "r²SCAN": 0.18}, "emitted_light_eV": {"DD-r²SCAN": 0.32, "HISS": 0.25}, "no_cross_section": "No usable electron–phonon coupling was obtained."}, "agreement_between_methods": {"the_level_lies": {"in the gap's upper half": "HSE06, DD-r²SCAN and HISS", "in the gap's lower half": "r²SCAN"}, "the_lower_barrier_on_the_curves_is": {"the hole's": "HSE06, HISS and r²SCAN"}, "the_electron's_capture_is": {"not inverted": "HSE06, DD-r²SCAN, HISS and r²SCAN"}, "the_hole's_capture_is": {"not inverted": "HSE06 and r²SCAN", "inverted": "DD-r²SCAN and HISS"}, "range_of_λ_among_the_hybrids_as_percent_of_its_mean": 7}, "atoms_in_HSE06": {"orbital_that_takes_the_carrier": "By Löwdin's projections at x = 0.5 and one k-point, which can make like atoms differ, it has 30% on Ge1 (mostly p), 7% on Ga1 (mostly p), 6% on Ga2 (mostly p), 6% on O1 (mostly p) and 6% on O2 (mostly p), and 8% on the half of the atoms that is furthest from the defect.", "bonds_and_near_distances_that_change_most_Å_from_+3_to_+2": ["O4–Ge1 1.900 → 3.418", "Ga2–Ge1 4.532 → 3.602", "Ga1–Ge1 4.515 → 3.613", "Ga7–O4 2.736 → 2.043", "Ga6–O3 2.275 → 2.084", "O8–Ga8 2.106 → 2.221", "Ga5–O4 2.167 → 2.053", "Ga4–O4 2.151 → 2.050"], "shortest_distances_between_a_vacancy's_neighbours_Å": ["Ga–Ga 3.40 → 3.39 (3.04 in the perfect crystal)", "Ga–Ge 4.52 → 3.61 (3.30 in the perfect crystal)", "Ga–Ge 4.53 → 3.60 (3.30 in the perfect crystal)"], "columns": "atom | place at x = 0, in Å from the defect's middle | move to x = 1, in Å | moments at x = 0 and 1, in μB | Bader charges likewise", "about_those_places": "The cell is periodic, and some of these atoms lie nearer to each other, or to the defect's middle, by their images in the next cell than by these places."}, "curves_in_HSE06": {"columns": "x | Q in u½Å | the cell's energy in eV above its own minimum, of Ge_Ga–v_O(+3) | of Ge_Ga–v_O(+2). Brackets mark a point that the curve leaves out, as one charge's electrons are changing their state there or before it, and a dash one that wasn't obtained.", "points": ["-0.28 | -2.93 | 2.668 | (4.158)", "-0.22 | -2.34 | 1.453 | (2.943)", "-0.16 | -1.68 | 0.634 | (2.121)", "-0.11 | -1.16 | 0.267 | (1.751)", "0.00 | 0.00 | 0.000 | (1.467)", "0.10 | 1.06 | 0.133 | (1.572)", "0.20 | 2.12 | 0.416 | (1.804)", "0.30 | 3.18 | 0.728 | (2.005)", "0.40 | 4.24 | 0.999 | (2.025)", "0.50 | 5.29 | 1.208 | 1.787", "0.60 | 6.35 | 1.365 | 1.359", "0.70 | 7.41 | 1.510 | 0.868", "0.80 | 8.47 | 1.687 | 0.423", "0.90 | 9.53 | 1.942 | 0.113", "1.00 | 10.59 | 2.308 | 0.000", "1.11 | 11.78 | 2.880 | 0.156", "1.22 | 12.93 | 3.595 | 0.603", "1.34 | 14.14 | (4.546) | 1.394", "1.46 | 15.45 | (5.805) | 2.588"]}, "host_crystal": {"primitive_cell_Å": ["0.0000 3.0398 0.0000", "-1.3888 0.0000 5.6410", "6.1283 -1.5199 0.0022"], "supercell_matrix": [[-2, -2, -1], [-4, 1, 0], [1, -1, -2]], "nearest_image_Å": 12.6, "means_over_directions_in_r²SCAN": {"optical_permittivity": 3.78, "static_permittivity": 11.0, "mean_longitudinal_optical_phonon_meV": 80}, "masses_of_one_band_and_valley_in_HSE06": {"electron": {"density_of_states": 0.27, "harmonic_mean": 0.27}, "hole": {"density_of_states": 3.7, "harmonic_mean": 3.6}}}, "notes_on_the_results": {"notes_with_values_in_HSE06_unless_they_name_another_method": ["This Ge_Ga–v_O(+3) lies 0.65 eV above the lowest that was found at that charge, which lies on site 1 of Ga's 2 kinds (4 O at a mean 1.84 Å in the crystal) and site 2 of O's 3 kinds (4 Ga at a mean 2.01 Å in the crystal) and is no longer the defect as it's named. The level between the two charges' lowest states, which needs a change of site, is at 3.07 eV from the valence band's edge.", "In Ge_Ga–v_O(+3), Ge has left its site.", "Ge_Ga–v_O(+2) is never the lowest charge if another defect of the same atoms counts at +3 (a negative U), by at least 0.76 eV: +3 and +1 are equal at 2.31 eV from the valence band's edge, though their lowest states and its own aren't all on one kind of site.", "In the search for starts this pair at +3 and +2 lay above its separated parts at every Fermi level, so there it isn't bound, and would last only while they can't move.", "In HSE06, DD-r²SCAN, HISS and r²SCAN an atom moves by over 0.6 Å, so one straight vibration describes the change only roughly."]}, "run_times": ["HSE06 relaxation and search for lower electronic states in our DFT code, 4 runs (169 atoms): 20 to 31 s each on one H100.", "HSE06 in our DFT code: both charges' relaxations, the points of both curves, and the searches for lower electronic states (169 atoms): 291 s on one H100.", "HSE06 relaxation of the perfect supercell, and band edges in the primitive cell, in our DFT code (170 atoms): 19 s on one H200.", "HSE06 electron–phonon couplings with the band edges in our DFT code (169 atoms): 106 s on one H100.", "DD-r²SCAN in our DFT code: both charges' relaxations, the points of both curves, and the searches for lower electronic states (169 atoms): 304 s on one H100.", "DD-r²SCAN relaxation of the perfect supercell, and band edges in the primitive cell, in our DFT code (170 atoms): 17 s on one H200.", "HISS in our DFT code: both charges' relaxations, the points of both curves, and the searches for lower electronic states (169 atoms): 310 s on one H100.", "HISS relaxation of the perfect supercell, and band edges in the primitive cell, in our DFT code (170 atoms): 51 s on one H200.", "r²SCAN in our DFT code: both charges' relaxations, the points of both curves, and the searches for lower electronic states (169 atoms): 1,220 s on 32 vCPUs (Intel Xeon 6975P-C).", "r²SCAN relaxation of the perfect supercell, and band edges in the primitive cell, in our DFT code (170 atoms): 20 s on 32 vCPUs (AMD EPYC)."]}